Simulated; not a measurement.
{"formula": "Hg2As3Br", "space_group": "C2/c", "property": "effective masses", "method": {"name": "r²SCAN+rVV10 without spin–orbit coupling or phonons, as the bare bands' conductivity masses, averaged over each edge's carriers at 300 K", "program": "The DFT code and BoltzTraP2 26.3.1", "known_error": "In our tests against HSE06 with spin–orbit coupling, r²SCAN's mean masses were 8% off for the electrons of 12 semiconductors and 13% off for the holes of nine, which were mostly too light."}, "notes": ["A carrier's mass is the harmonic mean over directions.", "The distance to the next band is the least at one k-point, among the states within 0.1 eV of the edge.", "Coordinates of k are in the reciprocal axes of the conventional cell.", "The remaining notes are on the crystal's structure and ground state.", "Without spin–orbit coupling, a narrow gap in r²SCAN+rVV10 of a compound of Sb, Te, Hg or Tl can be too wide as well as too narrow."], "caution": "The crystal's structure or ground state is in some doubt; see the notes after the results.", "values": {"electron_mass_mₑ": 0.37, "electron_masses_by_direction_mₑ": {"at 4° from [101]": 0.27, "along b": 0.37, "at 5° from [10−1]": 0.57}, "electron_density_of_states_mass_mₑ": 0.75, "effective_density_of_conduction_states_at_300_K_per_cm3": 1.6e+19, "conduction_bottom_at": "near k = (0, 0.56, 0)", "distance_to_the_next_conduction_band_eV": 0.83, "hole_mass_mₑ": 0.71, "hole_masses_by_direction_mₑ": {"at 6° from [101]": 0.47, "at 6° from [10−1]": 0.85, "along b": 1.0}, "hole_density_of_states_mass_mₑ": 1.7, "effective_density_of_valence_states_at_300_K_per_cm3": 5.6e+19, "valence_top_at": "near k = (0.07, 0.94, 0.32)", "distance_to_the_next_valence_band_eV": 0.0}, "structure": {"cell": {"a": 8.121, "b": 9.32, "c": 8.171, "beta": 99.25}, "sites": [["Hg", "8f", 0.2213, 0.1321, 0.1538], ["As", "4e", 0, 0.295, 0.25], ["As", "8f", 0.1292, 0.4387, 0.4855], ["Br", "4e", 0, 0.8653, 0.25]], "relaxed_in": "r²SCAN+rVV10", "starting_structure": "a calculated one from the Materials Project"}, "ground_state": {"method": "r²SCAN+rVV10", "program": "dft", "energy_above_hull_meV_per_atom": 0, "magnetic_order": "none"}, "notes_on_the_results": {"notes": ["The remaining notes are on the crystal's structure and ground state.", "Learned potentials relaxed some other structures of this formula and put them higher, and DFT didn't calculate them, so one may still be lower."]}, "run_times": {"this_property": ["r²SCAN+rVV10 single point with band energies, 6 runs (12 atoms, 32 k-points): from 12 s (bands at 56 k-points) to 28 s (bands at 320 k-points) on 16 vCPUs (AMD EPYC), summing to 1.9 min.", "r²SCAN+rVV10 single point with band energies (12 atoms, 32 k-points, bands at 2 k-points): 16 s on 4 vCPUs (AMD EPYC).", "BoltzTraP2, band interpolation and Boltzmann transport (12 atoms, 3 bands, 706 irreducible k-points): 27 s on 4 vCPUs (AMD EPYC).", "Together these used 33 vCPU-minutes."]}}